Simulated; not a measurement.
{"formula": "Sr4Cr3O10", "space_group": "I4/mmm", "property": "magnetic ordering temperature, exchange couplings and magnons", "method": {"name": "r²SCAN linear response, with a classical Monte Carlo", "program": "The DFT code and UppASD 6.0.2", "known_error": "On insulators it came within a fifth of the measured ordering temperature for 10 of 16 in our first test, but within a quarter for only 3 of 11 in a second, where it gave 0.5 to 5 times the measured one."}, "notes": ["The spins are turned slightly, with all the electrons free to relax, and the energy is mapped on E = −Σ J e·e over pairs of unit vectors, so a positive J favours parallel spins.", "The response is on a k-mesh of 240 points, with 352 empty bands and a smearing of 0.1 eV.", "The response leaves out the U with which the crystal was relaxed.", "The Curie–Weiss temperature is much rougher than an ordering temperature, and can have the wrong sign where couplings compete.", "An element's sites are numbered as they come in the structure.", "The remaining notes are on the crystal's structure and ground state.", "r²SCAN+U can choose the wrong magnetic order, or give one to a crystal that really has none."], "caution": "Some of these results are doubtful; see the notes after them.", "structure": {"cell": {"a": 3.858, "c": 27.247}, "sites": [["Sr", "4e", 0, 0, 0.2998], ["Sr", "4e", 0, 0, 0.4324], ["Cr", "2a", 0, 0, 0], ["Cr", "4e", 0, 0, 0.1384], ["O", "4c", 0, 0.5, 0], ["O", "4e", 0, 0, 0.0685], ["O", "4e", 0, 0, 0.2074], ["O", "8g", 0, 0.5, 0.1374]], "relaxed_in": "r²SCAN+U (U = 1 eV on Cr)", "starting_structure": "a calculated one from the Open Quantum Materials Database"}, "values": {"neel_temperature_K": null}, "ground_state": {"method": "r²SCAN+U", "program": "dft", "energy_above_hull_meV_per_atom": 20, "magnetic_order": "antiferromagnetic"}, "notes_on_the_results": {"notes": ["Since this calculation closes the gap, none of the figures below is given as a value.", "In this calculation it is a metal, although the ground state has a gap, so what follows are a metal's couplings and may be far from the insulator's. Its spins are Cr1 1.83 and Cr2 1.92 μB, with what they induce around them. The moment on O2 (0.10 μB) counts as induced, and not as a spin.", "The chief couplings in meV, each with the first atom's number of such neighbours and how their spins lie: Cr1–Cr2 +8.2 (2 at 3.77 Å, parallel), −4.1 (8 at 5.39 Å, opposed); Cr1–Cr1 −17.5 (4 at 3.86 Å, opposed); Cr2–Cr2 −12.1 (4 at 3.86 Å, opposed), −0.9 (2 at 5.46 Å, parallel), −0.6 (2 at 5.46 Å, parallel), +4.7 (1 at 7.54 Å, parallel), 0.00 to +0.17 (16 at 8.62 Å, 75% opposed). They are chosen by strength, number and nearness, and the strongest left out is Cr1–Cr1 −1.1 (4 at 5.46 Å, parallel).", "All of one atom's couplings add up to: Cr1 +118, Cr2 +75.5 meV. In such a sum each counts as positive where it favours this order. The model fades them out between 7 and 14 Å, and each sum is of the faded ones, though the chief couplings are given whole. In the model, parallel spins lie 77 meV per spin above this order, with the structure held.", "In the model this order is stable against every small turn, so no spiral, canting or other order lies lower.", "In a classical Monte Carlo (UppASD) it orders at 228 K, against 370 K in mean field. Its layers or chains are hardly coupled, or their couplings cancel, and a lone layer or chain of such spins never quite orders. So the Monte Carlo's figure is only an estimate: the temperature at which the order spreads across the finite sample that was simulated, or across one of its layers. Whether and where the real crystal orders would depend on its anisotropy and on quantum fluctuations, which are left out. The Curie–Weiss temperature is −246 K.", "Magnons, by UppASD's linear spin-wave theory without anisotropy: their band is 135 meV wide, and long waves travel at 32 km/s in the fastest direction. The long waves' speed in the slowest direction couldn't be settled. The higher magnons would be broadened by the electrons' spin flips.", "The remaining notes are on the crystal's structure and ground state.", "In our tests on oxides of tetravalent or pentavalent Cr, so narrow a gap in r²SCAN with a U was typically a quarter of HSE06's. So it may be several times too narrow, though the only one that we could set against measurement was too wide."]}, "run_times": {"this_property": ["r²SCAN single point (34 atoms, 40 k-points, spin-polarised, light settings): 18 s on 16 vCPUs (AMD EPYC).", "r²SCAN single point with exchange couplings (34 atoms, 240 k-points, spin-polarised): 57 min on 32 vCPUs (AMD EPYC).", "UppASD, classical Heisenberg Monte Carlo temperature scan with the model's ground state and spin waves (6 spins and 522 couplings per cell, supercells of some thousands of spins): 70 s on 16 vCPUs (Intel Xeon).", "Together these used 31 vCPU-hours."]}}